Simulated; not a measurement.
{"formula": "Cd5(BO3)3Cl", "space_group": "Cm", "property": "electronic permittivity and Born charges", "method": {"name": "HSE06 perturbation theory, with the ions held, on the structure from r²SCAN", "program": "dft", "known_error": "In our tests of HSE06 on 19 crystals without moments, the electronic permittivity was typically 2% from the measured one, and at worst 35% too low."}, "notes": ["The indices and the reflectance, at normal incidence, hold well below the gap and above the vibrations, and the polarisability is by Clausius and Mossotti's relation. A single permittivity is a mean over directions, and the single index and the reflectance follow from the mean electronic permittivity. The principal indices are listed lowest first, and the birefringence is their spread.", "Tensors have x along a and y in the plane of a and b, and a Born tensor is that of the atom at its site's listed position, with a row for each direction of the field. An element's sites are numbered in the structure's order.", "The structure's stability wasn't tested in HSE06.", "The remaining notes are on the crystal's structure and ground state.", "The gap of an oxide of Zn, Cd, In or tetravalent Sn in r²SCAN is often half the real one."], "values": {"electronic_permittivity": 3.4, "refractive_index": 1.84, "principal_refractive_indices": [1.802, 1.848, 1.881], "birefringence": 0.079, "reflectance_below_the_gap": 0.088, "electronic_polarisability_Å3_per_formula_unit": 24.1, "electronic_permittivity_tensor": [[3.51, 0, 0.09], [0, 3.41, 0], [0.09, 0, 3.28]], "born_charges_e": [{"site": "Cd1", "mean": 2.45, "tensor": [[2.38, 0, -0.03], [0, 2.44, 0], [0.01, 0, 2.53]]}, {"site": "Cd2", "mean": 2.47, "tensor": [[2.52, 0.09, 0.02], [0.03, 2.37, 0.02], [0.05, 0.04, 2.53]]}, {"site": "Cd3", "mean": 2.49, "tensor": [[2.51, 0.07, 0], [0.03, 2.46, 0.05], [-0.03, 0.06, 2.48]]}, {"site": "B1", "mean": 2.13, "tensor": [[2.77, 0, 0.56], [0, 3.18, 0], [0.51, 0, 0.45]]}, {"site": "B2", "mean": 2.1, "tensor": [[2.69, 0.63, 0.7], [0.5, 2.26, -0.81], [0.71, -0.74, 1.34]]}, {"site": "O1", "mean": -1.96, "tensor": [[-2.81, 0, -0.35], [0, -1.58, 0], [-0.3, 0, -1.49]]}, {"site": "O2", "mean": -1.95, "tensor": [[-2.36, 0.51, -0.06], [0.47, -1.99, -0.09], [-0.06, -0.08, -1.5]]}, {"site": "O3", "mean": -1.95, "tensor": [[-2.26, 0.28, -0.5], [0.4, -1.69, 0.15], [-0.54, 0.07, -1.9]]}, {"site": "O4", "mean": -1.93, "tensor": [[-1.68, -0.03, -0.04], [-0.05, -2.37, 0.58], [-0.05, 0.55, -1.74]]}, {"site": "O5", "mean": -1.94, "tensor": [[-1.92, -0.5, -0.15], [-0.4, -2.48, -0.12], [-0.13, -0.11, -1.41]]}, {"site": "Cl", "mean": -1.19, "tensor": [[-1.34, 0, -0.11], [0, -1.14, 0], [-0.11, 0, -1.08]]}]}, "structure": {"cell": {"a": 8.208, "b": 16.065, "c": 3.487, "beta": 99.17}, "sites": [["Cd", "2a", 0, 0, 0], ["Cd", "4b", 0.0722, 0.3716, 0.2532], ["Cd", "4b", 0.1982, 0.1755, 0.6018], ["B", "2a", 0.332, 0, 0.6603], ["B", "4b", 0.3796, 0.3012, 0.0217], ["O", "2a", 0.1619, 0, 0.564], ["O", "4b", 0.0181, 0.1479, 0.0365], ["O", "4b", 0.2271, 0.3202, 0.8112], ["O", "4b", 0.3892, 0.2278, 0.2287], ["O", "4b", 0.4101, 0.076, 0.7047], ["Cl", "2a", 0.7615, 0, 0.3975]], "relaxed_in": "r²SCAN", "starting_structure": "a measured one from the Crystallography Open Database"}, "ground_state": {"method": "r²SCAN", "program": "dft", "energy_above_hull_meV_per_atom": 4, "magnetic_order": "none"}, "run_times": {"this_property": ["HSE06 single point (18 atoms, 20 k-points): 11 s on 16 vCPUs (AMD EPYC).", "HSE06 DFPT permittivity and Born charges with their ground state (18 atoms, 20 k-points, further k-points of its own for the field's response): 72 s on 16 vCPUs (AMD EPYC).", "Together these used 22 vCPU-minutes."]}}